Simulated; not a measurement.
{"material": "amorphous Ga₀.₆Ti₀.₄O₁.₄₆N₀.₁₆ on 4H-SiC", "family": "amorphous insulators on GaN and silicon carbide", "design": {"channel": "4H-SiC", "host": "Ga", "guest": "Ti", "share": 0.4, "nitrogen": 0.1}, "what": "band alignment of amorphous Ga₀.₆Ti₀.₄O₁.₄₆N₀.₁₆ on 4H-SiC(0001)", "method": "The line-up is the mean of 10 stacks in r²SCAN, and the insulator's edges are the median of 6 vibrating cells in dielectric-dependent PBE0. All were quenched with the learned potential PET-MAD. The channel's edges are HSE06's, with spin–orbit coupling. The code is our DFT code, but for the channel's lattice and spin–orbit shift and the permittivity, which are VASP's. The interfaces are abrupt, with no interlayer. A stack has a gap if r²SCAN gives it over 0.3 eV at its one k-point. The others are averaged in, and the barriers are unsound if they are the majority. The optical permittivity is from r²SCAN in VASP.", "check_against_measurements": {"summary": "Barriers for holes were compared with 18 photoemission values from three groups, mostly of simple oxides on GaN. A change of insulator within one group's values was 0.63 eV off, against 1.03 eV for predicting no change, but among the metal oxides alone it was hardly better than predicting no change. Barriers for electrons failed the same check (1.6 eV off, no better than no change), and oxynitrides, the interface's own dipole and the other properties are unchecked.", "properties": {"barrier for holes": {"bar": "missed, with an error in a change of 0.63 eV, where 0.5 was allowed and predicting no change gives 1.03", "least_change_taken_as_resolved": "0.65 eV"}}, "failed": {"barrier for electrons": "an error in a change of 1.63 eV, against a bar of 0.50 and 1.60 for predicting no change"}}, "known_limit": "Against 12 measured cases on GaN and SiC, ten of this method's conduction edges were within about 0.8 eV, as often high as low. MgO's was about 3 eV too low, and that of an oxide of Al and Ti 1.5 eV too high. So a change in the barrier for electrons between insulators was no better than predicting none.", "caveats": ["By our own rule, a cell is partly crystallised if its cations' strongest Bragg peak is over half a perfect crystal's. Glassy ones have 0.15 to 0.4 of it, and some lie between.", "The hybrid's gaps of these glasses can miss those of real films by about 2 eV either way. Silica's is 9.9 eV against a measured 8.9 (Afanas'ev and Stesmans, 2000), and MgO's barriers on GaN are 2.3 eV for holes and 0.1 for electrons, against a measured 1.2 and 2.8 (Supardan and colleagues, 2019)."], "percent_of_stacks_with_a_gap": 100.0, "channel_gap_ev": 3.137, "values": {"electron_barrier_ev": -0.132, "hole_barrier_ev": 1.842, "insulator_gap_ev": 4.847, "density_g_cm3": 4.162, "optical_permittivity": 4.057}, "standard_errors_of_sampling": {"electron_barrier_ev": 0.11, "hole_barrier_ev": 0.098, "insulator_gap_ev": 0.094, "density_g_cm3": 0.082, "optical_permittivity": 0.078}, "partly_crystallised_but_counted_with_the_rest": {"stacks": "0 of 10", "cells_of_the_glass": "0 of 6"}, "definitions": "The barrier for holes is the channel's valence edge less the insulator's, and that for electrons is the insulator's conduction edge less the channel's. By our own rule, the glass's valence edge passes over one filled level for every 20 anions, which in oxides usually puts it 0.2 to 0.7 eV under the highest, and with nitrogen can put it further. Its conduction edge passes over up to as many empty levels that are spread over fewer than ten atoms.", "run_times": ["r²SCAN and HSE06 on the channel's crystal in our DFT code (8 atoms): 8 s on 16 vCPUs (Intel Xeon).", "melt, quench and vibrations of the glass with PET-MAD, 6 runs (118 atoms): 2,036 to 2,342 s each on 4 vCPUs (AMD EPYC).", "r²SCAN relaxation of the glass in our DFT code, 6 runs (118 atoms): 258 to 936 s each on 16 vCPUs (Intel Xeon).", "levels of the glass in our DFT code, once with HSE06 and twice with dielectric-dependent PBE0, 6 runs (118 atoms): 484 to 1,253 s each on 16 vCPUs (AMD EPYC, Intel Xeon).", "melt and quench of the insulator on the channel with PET-MAD, 10 runs (284 atoms): 978 to 1,568 s each on 16 vCPUs (AMD EPYC).", "r²SCAN relaxation of the stack in our DFT code, 10 runs (380 atoms): 224 to 611 s each on 16 vCPUs (Intel Xeon)."]}